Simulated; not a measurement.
{"what": "The least recoil energy that knocks MoN off a surface, as in sputtering and in the ion step of plasma atomic layer etching", "surface": "bare Mo(100), then modified (added N: 6 in the cell, or 7.6 per nm²)", "kick": "It's given to the group MoN, led by its Mo, with ligands that it shared with its neighbours, along the outward normal. All its atoms get the same velocity, whereas a real collision usually hits one. Of a recoil of the Mo alone, only 87% would be the motion of the group as a whole, so its threshold could be quite different.", "series": "Other records change the material, its ending, the modifier, its coverage, the kicked atoms or the angle.", "method": "Born–Oppenheimer molecular dynamics in plane-wave PAW DFT, with r²SCAN in VASP, a cutoff of 400 eV and no dipole correction. It has a shifted 2×2 mesh, Gaussian smearing of 0.2 eV, whose free energy it follows, and the PAW files Mo and N.", "search": "The kicked atoms are given one common velocity, and the rest start still, at 0 K. Velocity Verlet moves them on VASP's forces, with no thermostat and a time step that keeps each move under about 0.1 Å. As bonds stretch, the electrons are solved again from spin-polarised starts, and a lower state is taken. A trial near the threshold then goes back to about where that state became the lower. The energy that it still gains is added to the outward motion of the kicked atoms and their ligands. A trial ends once the leading atom has turned back, or has come clear, with whatever it carries, by 2.5 Å more than the covalent radii's sum and at least 4 Å, or by 0.8 Å less once it's over the whole slab and pulled by under 0.2 eV/Å. One that does neither in 1.6 ps or 700 steps, or that nears the slab's next image, counts as not leaving. One that is clear counts as leaving if it has energy to spare. That is its kinetic energy along the normal, less the binding that remains and the numerical drift of the total energy, of which a hot molecule, or one with atoms that weren't kicked, is charged only its rise's share. The binding comes from the slab and the fragment calculated apart, each neutral and as it stands. Kicks are tried until one that takes it off and one that doesn't lie within 6%. That assumes that a stronger kick never does less, which can fail where the atom runs into others or can take them with it. Where that seemed likely, a weaker kick was tried too.", "limits": "This is one site and one direction, and counts only the first flight. What leaves is taken to be neutral, and the electrons stay in their lowest state that was found. Their total spin is free to change, which a real flight may be too quick for, and would then cost more. There are no vibrations, which would spread the threshold, and no spin–orbit coupling, which would lower it for a heavy open-shell atom. It isn't the ion energy at which sputtering begins, since an ion passes on only part of its energy, and that has to be turned outwards.", "check_against_measurements": "Three thresholds in r²SCAN were checked against electron-beam damage. A threshold's largest part is the energy to free an atom, which was checked by 24 elements' cohesive energies, without zero-point or spin–orbit terms. In r²SCAN those are a mean of 0.36 eV (6%) off, and the differences between elements 0.51 eV (25%), of which 94% have the right sign. The three thresholds meet the marks that were set beforehand, but those differences miss theirs, of 20%, so a comparison between elemental solids is rough. Mo's own cohesive energy is 5.70 eV, 16.5% under the measured one (Kittel, 2005). Its bonds to other elements weren't checked.", "slab": "Mo₅₆N₆, over 79 Å². The slab was cut from the bulk crystal, with 7 atomic layers. The lowest 2 are held at the bulk's places. The modified layer is the lowest, in r²SCAN+rVV10 in our DFT code, of those that learned potentials proposed after 7,463 trial structures. A plasma leaves a layer that is less ordered, and often thicker. Its lattice is r²SCAN+rVV10's, from our DFT code. Its free atoms were relaxed in r²SCAN in VASP, to a largest force of 0.03 eV/Å.", "threshold_in_r²SCAN": {"eV": 13.9, "between_eV": [13.61, 14.21], "found": "as the middle of those two kicks, to within 2.2%", "the_Mo_leaves_just_above_it_as": "MoN", "ratio_to_the_frozen_removal_energy": 1.34}, "the_kicked_atoms": {"about": "In r²SCAN, before the kick. Bonds are judged by distance, up to 1.25 times the covalent radii's sum, but none is counted between a compound's cations, and only one for an H on a non-metal. Bader's charges scatter by about 0.1 e between like atoms.", "kicked_mass_Da": 110.0, "depth_of_the_Mo_under_the_highest_atom_Å": 0.35, "bonds_to_the_rest_Å": {"Mo–Mo": [2.6, 2.75, 2.87, 2.95, 3.11, 3.18, 3.22, 3.32, 3.37], "Mo–N": [2.06, 2.17, 2.77], "N–Mo": [2.09, 2.11, 2.25, 2.75]}, "bonds_within_the_group_Å": {"Mo–N": [2.08]}, "Bader_charges_e": {"the_kicked_Mo": 1.02, "the_whole_group": -0.26, "mean_of_the_atoms_that_hold_it": {"Mo": 0.48, "N": -1.3}}}, "frozen_removal_energy": {"about": "The energy to take the kicked atoms far away with every atom frozen, theirs and the slab's, as single points on the r²SCAN structure. The slab and the free atoms are each neutral, and each the lowest that a few starting spins led to. The other methods start from r²SCAN's electronic states, and only rVV10 has long-range dispersion. Nothing relaxes, so it's more than a desorption energy.", "eV": {"r²SCAN": 10.39, "r²SCAN+rVV10": 10.9, "PBEsol": 12.0, "RPBE": 9.32}, "the_methods": "agree that it costs energy", "spread_eV": 2.68, "spread_%_of_r²SCAN's": 25.8, "moments_in_r²SCAN_μB": {"free MoN": 3, "the slab that is left": 0.19}}, "trials_in_r²SCAN": [{"kick_eV": 12.49, "outcome": "the Mo turned back", "after_fs": 292, "steps_calculated": 112, "highest_rise_of_the_group's_centre_Å": 4.51, "gained_by_changes_of_spin_state_eV": 0.02, "drift_of_the_total_energy_%_of_the_kick": -0.5}, {"kick_eV": 13.61, "outcome": "the Mo turned back", "after_fs": 284, "steps_calculated": 112, "highest_rise_of_the_group's_centre_Å": 4.77, "gained_by_changes_of_spin_state_eV": 0.02, "drift_of_the_total_energy_%_of_the_kick": 0.1}, {"kick_eV": 14.21, "outcome": "MoN leaves", "after_fs": 259, "steps_calculated": 104, "highest_rise_of_the_group's_centre_Å": 5.39, "kinetic_energy_along_the_normal_eV": 0.18, "binding_that_remains_eV": 0.11, "spare_eV": 0.04, "gained_by_changes_of_spin_state_eV": 0.04, "drift_of_the_total_energy_%_of_the_kick": 0.4}, {"kick_eV": 14.84, "outcome": "MoN leaves", "after_fs": 157, "steps_calculated": 71, "highest_rise_of_the_group's_centre_Å": 5.05, "kinetic_energy_along_the_normal_eV": 3.23, "binding_that_remains_eV": 0.06, "spare_eV": 3.18, "gained_by_changes_of_spin_state_eV": 0.02, "drift_of_the_total_energy_%_of_the_kick": -0.1}], "the_slowest_flight_that_left": {"about": "In r²SCAN, after the kick of 14.21 eV. The rise, the kinetic energy and the pull are along the normal, for the centre of mass of the kicked atoms with any ligands that hung on them, less any that have broken away. Their moment is that within the PAW spheres, which hold only part of it.", "columns": ["fs", "rise_Å", "kinetic_energy_eV", "the_cell's_potential_energy_eV", "pull_back_eV_per_Å", "moment_μB"], "rows": [[10.29, 0.5, 12.83, 1.33, 4.44, 1.09], [21.73, 1.02, 10.46, 3.28, 4.47, 1.98], [33.93, 1.52, 8.45, 4.62, 3.59, 2.07], [49.41, 2.08, 6.71, 6.05, 2.86, 2.28], [64.04, 2.55, 5.43, 6.82, 2.45, 2.82], [80.1, 3.02, 4.26, 7.43, 2.53, 3.01], [100.94, 3.54, 2.99, 8.54, 2.19, 2.99], [123.3, 4.01, 2.13, 9.04, 1.28, 2.38], [153.93, 4.54, 1.16, 10.12, 2.69, 2.87], [198.24, 5.0, 0.36, 10.69, 1.04, 2.55]], "hardest_pull_eV_per_Å": 4.66, "at_a_rise_of_Å": 0.77, "as_MoN_comes_clear": {"angle_from_the_normal_deg": 72, "kinetic_energy_of_its_sideways_motion_eV": 1.79, "kinetic_energy_of_its_rotation_and_vibration_eV": 0.46, "kinetic_energy_of_the_slab_eV": 1.3, "largest_move_of_an_atom_of_the_slab_Å": 1.29}}, "tests_of_the_method": {"The frozen removal energy in r²SCAN on a shifted 4×4 mesh": {"eV": 10.46, "difference_eV": 0.08, "difference_%": 0.7}, "The frozen removal energy in r²SCAN with harder or semicore PAW files at 600 eV": {"eV": 10.38, "difference_eV": -0.01, "difference_%": -0.1}}, "structure": {"about": "In Å, with atoms counted from 0.", "cell": [[8.893, 0.0, 0.0], [0.0, 8.893, 0.0], [0.0, 0.0, 23.9]], "symbols": ["Mo", "Mo", "Mo", "Mo", "Mo", "Mo", "Mo", "Mo", "Mo", "Mo", "Mo", "Mo", "Mo", "Mo", "Mo", "Mo", "Mo", "Mo", "Mo", "Mo", "Mo", "Mo", "Mo", "Mo", "Mo", "Mo", "Mo", "Mo", "Mo", "Mo", "Mo", "Mo", "Mo", "Mo", "Mo", "Mo", "Mo", "Mo", "Mo", "Mo", "Mo", "Mo", "Mo", "Mo", "Mo", "Mo", "Mo", "Mo", "Mo", "Mo", "Mo", "Mo", "Mo", "Mo", "Mo", "Mo", "N", "N", "N", "N", "N", "N"], "positions": [[0.0, 2.223, 2.0], [2.223, 4.446, 2.0], [0.0, 6.67, 2.0], [2.223, 0.0, 2.0], [4.446, 2.223, 2.0], [6.67, 4.446, 2.0], [4.446, 6.67, 2.0], [6.67, 0.0, 2.0], [0.0, 0.0, 3.572], [2.223, 2.223, 3.572], [0.0, 4.446, 3.572], [2.223, 6.67, 3.572], [4.446, 0.0, 3.572], [6.67, 2.223, 3.572], [4.446, 4.446, 3.572], [6.67, 6.67, 3.572], [-0.006, 6.664, 5.131], [2.223, -0.01, 5.142], [0.006, 2.222, 5.131], [2.228, 4.449, 5.137], [4.447, 6.669, 5.132], [6.667, 0.003, 5.132], [4.44, 2.218, 5.139], [6.662, 4.438, 5.133], [0.006, 4.451, 6.694], [2.227, 6.678, 6.698], [0.0, 0.008, 6.707], [2.226, 2.225, 6.697], [4.445, 4.451, 6.707], [6.665, 6.679, 6.683], [4.439, -0.001, 6.718], [6.663, 2.224, 6.686], [-0.017, 2.202, 8.266], [2.246, 4.413, 8.281], [0.011, 6.678, 8.256], [2.258, 0.019, 8.299], [4.478, 2.22, 8.278], [6.66, 4.462, 8.259], [4.422, 6.669, 8.273], [6.635, -0.023, 8.276], [-0.038, 0.041, 9.817], [2.218, 2.227, 9.785], [0.0, 4.455, 9.777], [2.205, 6.667, 9.793], [4.425, -0.004, 9.918], [6.68, 2.237, 9.777], [4.479, 4.451, 9.878], [6.697, 6.686, 9.752], [-0.188, 6.553, 11.468], [1.943, -0.392, 11.521], [0.333, 2.393, 11.565], [2.202, 4.572, 11.481], [4.607, 6.666, 11.424], [6.729, 0.128, 11.469], [4.399, 2.312, 11.433], [6.651, 4.258, 11.439], [6.65, 6.796, 11.861], [6.481, 2.226, 11.882], [2.535, -2.293, 11.919], [0.032, 0.367, 11.897], [0.023, 4.514, 11.88], [2.373, 2.411, 11.884]], "held_atoms": [0, 1, 2, 3, 4, 5, 6, 7, 8, 9, 10, 11, 12, 13, 14, 15], "kicked_atoms": [50, 59], "direction_of_the_kick": [0, 0, 1], "moves_of_over_0.2_Å_by_the_end_of_the_trial_at_14.21_eV": {"Mo 48": [0.08, 0.39, 0.04], "Mo 49": [0.12, 1.09, 0.68], "Mo 50": [2.15, -2.76, 5.58], "Mo 51": [-0.33, -0.04, 0.19], "Mo 52": [-0.22, 0.03, 0.11], "Mo 53": [-0.35, 0.13, 0.05], "Mo 54": [-0.21, 0.02, 0.0], "N 56": [0.02, 0.39, 0.07], "N 57": [-0.22, 0.12, 0.05], "N 58": [-0.28, -0.08, 0.18], "N 59": [1.25, -0.63, 4.1], "N 60": [-0.13, 0.31, -0.02], "N 61": [-0.15, 0.17, 0.15]}}, "run_times": ["r²SCAN relaxation in VASP (62 atoms): 1,108 s on 32 vCPUs (AMD EPYC).", "single point in VASP (r²SCAN), 8 runs (60 to 62 atoms): 149 to 2,961 s each on 32 vCPUs (AMD EPYC, Intel Xeon).", "single points of a free atom or molecule in VASP, in several spin states (r²SCAN), 4 runs (2 atoms): 219 to 640 s each on 16 vCPUs (AMD EPYC, Intel Xeon).", "a leg of a r²SCAN trajectory in VASP, 19 runs (62 atoms): 1,319 to 12,054 s each on 32 vCPUs (AMD EPYC, Intel Xeon).", "single points in VASP (r²SCAN, r²SCAN+rVV10, PBEsol, RPBE), 2 runs (60 to 62 atoms): 253 to 263 s each on 32 vCPUs (AMD EPYC).", "single points of a free atom or molecule in VASP, in several spin states (r²SCAN, r²SCAN+rVV10, PBEsol, RPBE) (2 atoms): 260 s on 16 vCPUs (AMD EPYC).", "r²SCAN single point in VASP, with Bader's charges by critic2 (62 atoms): 196 s on 32 vCPUs (AMD EPYC)."]}